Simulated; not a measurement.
{"formula": "CaPd6Bi6", "space_group": "Immm", "property": "Bader charges", "method": {"name": "r²SCAN, with Bader's analysis of the density", "program": "our DFT code", "known_error": "In our tests on over 100 crystals, our DFT code's and VASP's mean charges of an element differed by 0.01 e in the median, and by about 0.3 e at most, in perchlorates, where our DFT code's match a calculation with all the electrons."}, "notes": ["Sites are numbered by element in the order of the structure's list, and are given only where an element's atoms differ by 0.05 e or more.", "A Bader charge is not an oxidation state: in a salt it's usually smaller, and in an alloy it also counts how the atoms share the space.", "Our own script averages the atoms' charges, and gives any maximum of the density on a bond between two like atoms of a non-metal or metalloid to those atoms.", "Electrons between the atoms, as in an electride, count as an atom's unless the density has a maximum there.", "The values leave out spin–orbit coupling."], "structure": {"cell": {"a": 5.889, "b": 9.443, "c": 10.277}, "sites": [["Ca", "2a", 0, 0, 0], ["Pd", "4h", 0, 0.2492, 0.5], ["Pd", "8k", 0.25, 0.25, 0.25], ["Bi", "4g", 0, 0.3334, 0], ["Bi", "4i", 0, 0, 0.3326], ["Bi", "4j", 0.5, 0, 0.1647]], "relaxed_in": "r²SCAN", "starting_structure": "a calculated one from the Alexandria database"}, "values": {"mean_charges_e": {"Ca": 1.37, "Pd": -0.38, "Bi": 0.15}, "charges_of_unlike_sites_e": {"Bi1": 0.14, "Bi2": 0.25, "Bi3": 0.05}, "mean_basin_volumes_Å3": {"Ca": 14.9, "Pd": 19.2, "Bi": 26.0}}, "ground_state": {"method": "r²SCAN", "program": "our DFT code", "energy_above_hull_meV_per_atom": 118, "magnetic_order": "none"}, "run_times": {"this_property": ["Our DFT code, r²SCAN single point with Bader charges (13 atoms, 360 k-points): 18 s on 16 vCPUs (Intel Xeon)."]}}